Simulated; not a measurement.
{"formula": "Bi2O2(SeO4)", "space_group": "Ccce", "property": "spin–orbit splittings at the band edges", "method": {"name": "r²SCAN with spin–orbit coupling", "program": "dft", "known_error": "In our tests on 11 semiconductors with no atom heavier than tellurium, r²SCAN's split-off energies were typically 5% under the measured ones (in Carrier and Wei, arXiv:cond-mat/0403409), while its gaps are usually too narrow, and its spin splittings have had only one test against measurement (Sakano et al., arXiv:1205.3005)."}, "notes": ["The bands, and so the gap, were made self-consistent with spin–orbit coupling, with no atom moved.", "The crystal has an inversion, which with time reversal keeps every level twofold, so no band's spins are split.", "Coordinates of k are in the reciprocal axes of the conventional cell.", "The remaining notes are on the crystal's structure and ground state.", "With spin–orbit coupling a gap in r²SCAN is usually too narrow, so it needn't be nearer the real one than the gap without."], "values": {"r²SCAN_gap_without_the_coupling_eV": 2.74, "r²SCAN_gap_with_the_coupling_eV": 2.26, "valence_top_at": "near k = (0, 0, 0.14)", "conduction_bottom_at": "zone-boundary point k = (0, 1, 0)", "valence_spin_splitting_meV": 0, "valence_spin_splitting_coefficient_α_eV_Å": 0, "conduction_spin_splitting_meV": 0, "conduction_spin_splitting_coefficient_α_eV_Å": 0}, "structure": {"origin_choice": 2, "cell": {"a": 5.727, "b": 15.22, "c": 5.746}, "sites": [["Bi", "8f", 0, 0.5788, 0.25], ["Se", "4a", 0, 0.25, 0.25], ["O", "8h", 0.25, 0, 0.0115], ["O", "16i", 0.1569, 0.1803, 0.4063]], "relaxed_in": "r²SCAN", "starting_structure": "a guess, made by putting other elements into another crystal's structure, and relaxing or resizing it with learned potentials"}, "ground_state": {"method": "r²SCAN", "program": "dft", "energy_above_hull_meV_per_atom": 8, "magnetic_order": "none"}, "notes_on_the_results": {"notes": ["Without the coupling, neither edge is a threefold level that lies clear of the other bands, so no split-off energy is given.", "The remaining notes are on the crystal's structure and ground state.", "Without spin–orbit coupling, a wide gap in r²SCAN of an oxide of Bi is typically within about 10% of the measured edge of absorption."]}, "run_times": {"this_property": ["r²SCAN+SOC single point with band energies (18 atoms, 36 k-points, with a search for the band edges): 3.5 min on 16 vCPUs (Intel Xeon)."]}}